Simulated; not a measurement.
{"formula": "La2Pt4ZnSi3", "space_group": "P-4m2", "property": "plasma frequency and Fermi velocity", "method": {"name": "r²SCAN", "program": "The DFT code and BoltzTraP2 26.3.1", "known_error": "In our tests on 28 metals, its plasma frequencies missed the measured ones by 13% in the median and were mostly too high, most of all in the magnets Fe and FeSn, at 1.7 and 2.6 times the measured."}, "notes": ["BoltzTraP2 interpolated the bands from 680 irreducible k-points. The sums over the Fermi surface are at 300 K, without spin–orbit coupling. The plasma frequency is Drude's, unscreened. All electrons are taken to have one mean free path λ, which isn't calculated. Correlations that make electrons heavier are left out."], "structure": {"cell": {"a": 4.304, "c": 9.98}, "sites": [["La", "2g", 0, 0.5, 0.2548], ["Pt", "1a", 0, 0, 0], ["Pt", "1b", 0.5, 0.5, 0], ["Pt", "2g", 0, 0.5, 0.6305], ["Zn", "1c", 0.5, 0.5, 0.5], ["Si", "1d", 0, 0, 0.5], ["Si", "2g", 0, 0.5, 0.8735]], "relaxed_in": "r²SCAN", "starting_structure": "a calculated one from the Alexandria database"}, "values": {"plasma_frequency_eV": 4.04, "rms_fermi_velocity_1e5_m_per_s": 4.92, "resistivity_times_mean_free_path_1e-16_ohm_m2": 16.0, "lowest_plasma_frequency_eV": 2.3, "highest_plasma_frequency_eV": 4.67, "resistivity_times_mean_free_path_along_best_axis_1e-16_ohm_m2": 12.2, "resistivity_times_mean_free_path_along_worst_axis_1e-16_ohm_m2": 43.7}, "ground_state": {"method": "r²SCAN", "program": "dft", "energy_above_hull_meV_per_atom": 0, "magnetic_order": "none"}, "notes_on_the_results": {"notes": ["The plasma frequency is 4.67 eV in the ab plane and 2.30 along c, with a root mean square of 4.04. On their own k-mesh, these sums have 0.48 states per eV and atom at the Fermi level.", "The resistivity times λ is 12.2 × 10⁻¹⁶ Ω m² in the ab plane and 43.7 along c, with a harmonic mean of 16.0."]}, "run_times": {"this_property": ["r²SCAN single point with band energies (10 atoms, 256 k-points, bands at 50 k-points): 28 s on 4 vCPUs (AMD EPYC).", "r²SCAN single point with band energies, 6 runs (10 atoms, 256 k-points): from 17 s (bands at 288 k-points) to 38 s (bands at 680 k-points) on 16 vCPUs (AMD EPYC), summing to 2.6 min.", "BoltzTraP2, band interpolation and Boltzmann transport, 4 runs (10 atoms, 7 bands): from 4 s (50 irreducible k-points) to 9 s (680 irreducible k-points) on 4 vCPUs (AMD EPYC), summing to 24 s.", "Together these used 46 vCPU-minutes."]}}